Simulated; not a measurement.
{"formula": "TlAsSe2", "space_group": "P2_1/c", "property": "relaxed structure and ground state", "method": {"name": "r²SCAN0", "program": "dft", "in_general": "The crystal is relaxed with density functional theory in a plane-wave PAW code, using r²SCAN0, a hybrid of r²SCAN with a quarter of exact exchange, with spin. DFT starts from a learned potential's guess (PET-MAD or PET-OMat) where that lies near the starting structure, and from the starting structure too where the guess goes far. A few collinear magnetic orders are tried wherever a moment survives, and the relaxation keeps the starting symmetry unless such an order lowers it. All this is at 0 K, for perfectly ordered crystals, without zero-point energy, spin–orbit coupling, a Hubbard U or long-range dispersion forces. Here r²SCAN relaxes each crystal first and searches its magnetic orders. r²SCAN0 then relaxes it again on a coarser k-mesh, and its energy is corrected to the usual mesh by the change that r²SCAN shows between the two. In HSE06, where we tested it, that leaves an error of about 2 meV per atom in an insulator, and up to 20 in a metal. Where both functionals give a crystal no moments and a gap of over 0.15 eV, and r²SCAN shows that the coarser mesh displaces its structure, that is corrected in the same way.", "caveats": ["Here k is in the reciprocal axes of the conventional cell. r²SCAN0 is meant for wide gaps. In our tests, those that it put under 5 eV were 0.8 eV too wide on average.", "Spin–orbit coupling, which is left out, may narrow this gap. In our tests on 202 insulators with thallium, pooled over methods from PBE and r²SCAN to hybrids and G₀W₀, it took 0.15 eV off the gap in the median, and up to 1.0."]}, "values": {"volume_Å3_per_atom": 29.18, "density_g_per_cm3": 6.22, "formation_energy_eV_per_atom": -0.307, "band_gap_eV": 2.48, "least_direct_gap_eV": 2.48, "magnetic_order": "none"}, "structure": {"cell": {"a": 6.383, "b": 24.319, "c": 12.668, "beta": 108.29}, "sites": [["Tl", "4e", 0.0617, 0.1786, 0.2739], ["Tl", "4e", 0.126, 0.5644, 0.6037], ["Tl", "4e", 0.1563, 0.0811, 0.6221], ["Tl", "4e", 0.3282, 0.1688, 1.0001], ["As", "4e", 0.2067, 0.715, 0.0097], ["As", "4e", 0.3375, 0.6875, 0.7508], ["As", "4e", 0.4204, 0.5497, 0.3507], ["As", "4e", 0.432, 0.0545, 0.403], ["Se", "4e", -0.0278, 0.6906, 0.7521], ["Se", "4e", 0.1463, 0.6913, 0.4771], ["Se", "4e", 0.2166, 0.0587, 0.1628], ["Se", "4e", 0.2363, 0.5611, 0.148], ["Se", "4e", 0.3575, 0.0453, 0.8637], ["Se", "4e", 0.3513, 0.5413, 0.8926], ["Se", "4e", 0.4709, 0.195, 0.5484], ["Se", "4e", 0.4194, 0.7188, 0.2111]], "relaxed_in": "r²SCAN0", "starting_structure": "a measured one from the Crystallography Open Database", "before_relaxation": {"space_group": "P2_1/c", "cell": {"a": 6.243, "b": 23.633, "c": 12.356, "beta": 106.66}, "sites": [["Tl", "4e", 0.0498, 0.1782, 0.2779], ["Tl", "4e", 0.1452, 0.5642, 0.6038], ["Tl", "4e", 0.152, 0.0743, 0.6166], ["Tl", "4e", 0.3366, 0.1716, 0.9951], ["As", "4e", 0.2152, 0.7027, 0.0051], ["As", "4e", 0.3765, 0.6894, 0.7474], ["As", "4e", 0.4101, 0.554, 0.3598], ["As", "4e", 0.4202, 0.0562, 0.3914], ["Se", "4e", 0.0105, 0.6903, 0.7627], ["Se", "4e", 0.1473, 0.6957, 0.4812], ["Se", "4e", 0.2256, 0.065, 0.1639], ["Se", "4e", 0.2292, 0.5674, 0.1479], ["Se", "4e", 0.3398, 0.0442, 0.8714], ["Se", "4e", 0.345, 0.5416, 0.885], ["Se", "4e", 0.4364, 0.1938, 0.5487], ["Se", "4e", 0.4432, 0.7148, 0.2196]]}}, "measured": ["Measured at an unlisted temperature: a = 6.243 Å, b = 23.633 Å, c = 12.356 Å and β = 106.66° (Wacker and Kutoglu, Zeitschrift für Kristallographie - New Crystal Structures, 2003; COD 8100311). The relaxed volume is 6.9% larger. In the measured cell, the relaxed fractional coordinates put the farthest atom 0.30 Å from its measured place."], "notes_on_the_results": {"notes": ["Relaxed TlAsSe₂: space group P2_1/c, 64 atoms in the primitive cell, 29.18 Å³ per atom, 6.22 g/cm³", "Neighbours: Tl1 has 7 Se at 3.05 to 3.73 Å. Tl2 has 6 Se at 3.10 to 3.53 Å and 1 Tl at 3.77 Å [1 more Se at 3.88 Å]. Tl3 has 6 Se at 3.05 to 3.58 Å [1 more Se at 3.71 Å]. Tl4 has 7 Se at 3.18 to 3.71 Å and 1 Tl at 3.77 Å. As1, As2 and As3 have 3 Se at 2.33 to 2.49 Å [AsSe₃ trigonal pyramid]. As4 has 3 Se (1 at 2.38, 1 at 2.40 and 1 at 2.54 Å) [AsSe₃ trigonal pyramid]. Se1 has 1 As at 2.34 Å and 3 Tl (1 at 3.20, 1 at 3.21 and 1 at 3.33 Å). Se2, Se3 and Se5 have 1 As at 2.33 to 2.39 Å and 4 Tl at 3.05 to 3.58 Å. Se4 has 2 As at 2.40 and 2.48 Å (96° apart) and 2 Tl at 3.50 and 3.58 Å. Se6, Se7 and Se8 have 2 As at 2.38 to 2.54 Å (92 to 99° apart) and 3 Tl at 3.28 to 3.71 Å. The shortest Tl–As distance is 3.56 Å.", "DFT ends in this structure both from the starting structure and from a learned potential's guess. Those two relaxations were in r²SCAN, from whose result r²SCAN0 went on.", "Formation energy: −0.307 eV per atom, from hcp Tl (space group P6_3/mmc), grey As (space group R-3m) and trigonal Se (space group P3_121).", "Magnetism: no moments.", "r²SCAN had relaxed the crystal to 29.04 Å³ per atom.", "Band gap (r²SCAN0): 2.48 eV, direct, at a point near k = (0.5, 0.31, 0). The conduction bands are as low at Γ, to within 0.01 eV. Spin–orbit coupling, which is left out, may narrow this gap. In our tests on 202 insulators with thallium, pooled over methods from PBE and r²SCAN to hybrids and G₀W₀, it took 0.15 eV off the gap in the median, and up to 1.0. On this structure r²SCAN's gap is 1.37 eV, and its least direct gap is 1.38 eV. Here k is in the reciprocal axes of the conventional cell. r²SCAN0 is meant for wide gaps. In our tests, those that it put under 5 eV were 0.8 eV too wide on average."]}, "run_times": {"this_calculation": ["The learned potential PET-MAD, first guess at the structure, which DFT may not use (64 atoms): 17 s on 4 vCPUs (Intel Xeon).", "r²SCAN single point, 4 runs (64 atoms): from 50 s (8 k-points, spin-polarised) to 4.0 min (48 k-points) on 16 vCPUs, summing to 7.4 min.", "r²SCAN single point, 2 runs (64 atoms, 2 k-points): 1.9 to 2.1 min each on 4 vCPUs (Intel Xeon).", "r²SCAN relaxation, 6 runs (64 atoms): from 72 s (6 k-points, 6 steps) to 12 min (48 k-points, 14 steps) on 16 vCPUs, summing to 25 min.", "r²SCAN0 relaxation, 2 runs (64 atoms, 2 k-points): 2.0 min (2 steps) and 7.9 min (16 steps) on 32 vCPUs (Intel Xeon).", "r²SCAN0 single point (64 atoms, 2 k-points): 2.5 min on 32 vCPUs (Intel Xeon).", "r²SCAN single point with band energies, 3 runs (64 atoms, 8 k-points): from 50 s (bands at 17 k-points) to 2.7 min (bands at 52 k-points) on 16 vCPUs, summing to 4.9 min.", "r²SCAN0 single point with band energies (64 atoms, 6 k-points, bands at 3 k-points): 14 min on 32 vCPUs (Intel Xeon).", "Together these used 24 vCPU-hours."]}}